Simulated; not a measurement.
{"formula": "C6H4CuN5", "space_group": "P-1", "property": "electric field gradients and quadrupole couplings", "method": {"name": "r²SCAN+rVV10", "program": "dft", "known_error": "In our tests on 74 crystals, 83 quadrupole couplings of various elements lay typically 10% from the measured ones, and within 25% four times in five, though small ones can be far off."}, "notes": ["The gradients are for atoms at rest. Vzz is the tensor's principal value of largest size. A coupling is the size of eQVzz/h, for the isotope's tabulated quadrupole moment Q (Stone, IAEA, INDC(NDS)-0833, 2021). A site's number counts its element's sites in the structure's order.", "Our tests had no ²H, and no ¹⁴N in a molecule. Where water or a CH₃, NH₃ or NH₄ group turns, a measured coupling is an average, and can be far smaller.", "The remaining notes are on the crystal's structure and ground state.", "The gap in r²SCAN+rVV10 is typically 20 to 30% too narrow, by our tests."], "caution": "Some of these results are doubtful; see the notes after them.", "structure": {"cell": {"a": 5.751, "b": 7.613, "c": 7.973, "alpha": 69.9, "beta": 76.37, "gamma": 84.86}, "sites": [["Cu", "2i", 0.2261, 0.3663, 0.1181], ["C", "2i", 0.0476, 0.0711, 0.6925], ["C", "2i", 0.1393, 0.6389, 0.5525], ["C", "2i", 0.1613, 0.9103, 0.806], ["C", "2i", 0.1756, 0.1623, 0.515], ["C", "2i", 0.1838, 0.8676, 0.2534], ["C", "2i", 0.2767, 0.7186, 0.3782], ["N", "2i", 0.0575, 0.7464, 0.9158], ["N", "2i", 0.0844, 0.302, 0.3933], ["N", "2i", 0.2382, 0.6358, 0.9742], ["N", "2i", 0.3962, 0.9031, 0.796], ["N", "2i", 0.4408, 0.7314, 0.9016], ["H", "2i", 0.2063, 0.5242, 0.6554], ["H", "2i", 0.2895, 0.9358, 0.1178], ["H", "2i", 0.3541, 0.1151, 0.4669], ["H", "2i", 0.4556, 0.6665, 0.3396]], "relaxed_in": "r²SCAN+rVV10", "starting_structure": "a measured one from the Crystallography Open Database"}, "values": {"sites": {"Cu": {"Vzz_1e21_V_per_m2": 3.92, "asymmetry": 0.67, "Vzz_axis": "at 89° to its shortest bond (to N)", "isotope": "63Cu", "quadrupole_coupling_size_MHz": 20.8, "highest_NQR_line_MHz": 11.2}, "C1": {"Vzz_1e21_V_per_m2": 2.2, "asymmetry": 0.68}, "C2": {"Vzz_1e21_V_per_m2": 2.57, "asymmetry": 0.87}, "C3": {"Vzz_1e21_V_per_m2": -1.48, "asymmetry": 0.58}, "C4": {"Vzz_1e21_V_per_m2": 2.96, "asymmetry": 0.75}, "C5": {"Vzz_1e21_V_per_m2": 3.78, "asymmetry": 0.06}, "C6": {"Vzz_1e21_V_per_m2": 2.91, "asymmetry": 0.12}, "N1": {"Vzz_1e21_V_per_m2": -6.19, "asymmetry": 0.92, "isotope": "14N", "quadrupole_coupling_size_MHz": 3.06, "highest_NQR_line_MHz": 3.0}, "N2": {"Vzz_1e21_V_per_m2": -7.18, "asymmetry": 0.23, "isotope": "14N", "quadrupole_coupling_size_MHz": 3.55, "highest_NQR_line_MHz": 2.87}, "N3": {"Vzz_1e21_V_per_m2": 6.75, "asymmetry": 0.78, "isotope": "14N", "quadrupole_coupling_size_MHz": 3.34, "highest_NQR_line_MHz": 3.15}, "N4": {"Vzz_1e21_V_per_m2": -8.78, "asymmetry": 0.42, "isotope": "14N", "quadrupole_coupling_size_MHz": 4.34, "highest_NQR_line_MHz": 3.71}, "N5": {"Vzz_1e21_V_per_m2": 6.35, "asymmetry": 0.95, "isotope": "14N", "quadrupole_coupling_size_MHz": 3.14, "highest_NQR_line_MHz": 3.1}, "H1": {"Vzz_1e21_V_per_m2": 2.81, "asymmetry": 0.09, "isotope": "2H", "quadrupole_coupling_size_MHz": 0.194, "highest_NQR_line_MHz": 0.15}, "H2": {"Vzz_1e21_V_per_m2": 2.86, "asymmetry": 0.04, "isotope": "2H", "quadrupole_coupling_size_MHz": 0.198, "highest_NQR_line_MHz": 0.15}, "H3": {"Vzz_1e21_V_per_m2": 2.75, "asymmetry": 0.09, "isotope": "2H", "quadrupole_coupling_size_MHz": 0.19, "highest_NQR_line_MHz": 0.147}, "H4": {"Vzz_1e21_V_per_m2": 2.92, "asymmetry": 0.06, "isotope": "2H", "quadrupole_coupling_size_MHz": 0.202, "highest_NQR_line_MHz": 0.155}}}, "ground_state": {"method": "r²SCAN+rVV10", "program": "dft", "energy_above_hull_meV_per_atom": 272, "magnetic_order": "none"}, "notes_on_the_results": {"notes": ["By Löwdin's projections, Cu's d orbitals hold 9.70 electrons, and dxy + dx²−y² − (dxz + dyz)/2 − dz² is +0.01, with z along the axis of Vzz. These counts move charge from anions to cations, so they compare only between sites with like neighbours, and to about 0.03 electron. A positive imbalance makes Vzz more positive, but uneven p orbitals, which aren't counted, often outweigh it.", "Where the asymmetry is near 1, Vzz's sign and axis say little.", "The remaining notes are on the crystal's structure and ground state.", "Its volume ends 6% smaller than in the measured structure from which it began. The calculation leaves out thermal and zero-point expansion."]}, "run_times": {"this_property": ["r²SCAN+rVV10 single point with electric field gradients (32 atoms, 140 k-points): 20 s on 16 vCPUs (AMD EPYC).", "r²SCAN+rVV10 single point (32 atoms, 140 k-points): 33 s on 16 vCPUs (AMD EPYC).", "Together these used 14 vCPU-minutes."]}}